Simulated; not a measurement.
{"formula": "Ni2CoGa", "space_group": "C2/m", "property": "electric field gradients and quadrupole couplings", "method": {"name": "r²SCAN", "program": "our DFT code", "known_error": "In our tests on 74 crystals, none a known magnet or with a U, 83 quadrupole couplings lay typically 10% from the measured ones, but small ones can be far off, and in four salts with nearly degenerate d orbitals Fe's Mössbauer splittings were mostly 1.6 to 3 times too large."}, "notes": ["The gradients are for atoms at rest. Vzz is the tensor's principal value of largest size. A coupling is the size of eQVzz/h, for the isotope's tabulated quadrupole moment Q (Stone, IAEA, INDC(NDS)-0833, 2021). A site's number counts its element's sites in the structure's order.", "The gradients are those of the magnetic state, whose order, uneven filling of the orbitals or slight distortion can give a site a gradient or an asymmetry that the structure's symmetry forbids. Where it makes a site's atoms differ, the largest is given. An NQR line leaves out the hyperfine field of that order, which would split it.", "The remaining notes are on the crystal's structure and ground state.", "r²SCAN puts the magnetic metals Cr, Fe and Co too low in energy beside many of their compounds, so one that has been made can seem unstable, most of all where that element is among its competing phases.", "r²SCAN can give a metal moments that are too large, or that the real one lacks, and can choose the wrong order."], "caution": "Some of these results are doubtful; see the notes after them.", "values": {"sites": {"Ni1": {"Vzz_1e21_V_per_m2": -2.42, "asymmetry": 0.13, "isotope": "61Ni", "quadrupole_coupling_size_MHz": 9.47, "highest_NQR_line_MHz": 4.75}, "Ni2": {"Vzz_1e21_V_per_m2": 2.25, "asymmetry": 0.78, "isotope": "61Ni", "quadrupole_coupling_size_MHz": 8.83, "highest_NQR_line_MHz": 4.84}, "Ni3": {"Vzz_1e21_V_per_m2": 1.22, "asymmetry": 0.43, "isotope": "61Ni", "quadrupole_coupling_size_MHz": 4.77, "highest_NQR_line_MHz": 2.46}, "Co": {"Vzz_1e21_V_per_m2": -3.06, "asymmetry": 0.44, "isotope": "59Co", "quadrupole_coupling_size_MHz": 31.1, "highest_NQR_line_MHz": 6.52}, "Ga": {"Vzz_1e21_V_per_m2": -1.32, "asymmetry": 0.05, "Vzz_axis": "at 37° to its shortest bond (to Ni)", "isotope": "69Ga", "quadrupole_coupling_size_MHz": 5.48, "highest_NQR_line_MHz": 2.74}}}, "structure": {"cell": {"a": 8.045, "b": 3.521, "c": 7.113, "beta": 116.84}, "sites": [["Ni", "2a", 0, 0, 0], ["Ni", "2c", 0, 0, 0.5], ["Ni", "4i", 0.2515, 0, 0.369], ["Co", "4i", 0.2495, 0, 0.8828], ["Ga", "4i", 0.4904, 0, 0.7404]], "relaxed_in": "r²SCAN", "starting_structure": "a calculated one from the Alexandria database"}, "ground_state": {"method": "r²SCAN", "program": "our DFT code", "energy_above_hull_meV_per_atom": 83, "magnetic_order": "ferromagnetic"}, "notes_on_the_results": {"notes": ["By Löwdin's projections, Ga's p orbital along the axis of Vzz holds 0.98 electrons, and the two across it 0.89 each on average. These counts move charge from anions to cations, so they compare only between sites with like neighbours, and to about 0.03 electron. In our tests an imbalance of under 0.2 electron followed the gradient poorly.", "The gradient at Ni1, Ni2 and Ni3 is less sure than the known error says. In our repeats of gradients over 0.3 × 10²¹ V/m² that passed our other checks, our DFT code's and VASP's sizes differed by over a quarter at 17 of 48 sites of Ni and 12 of 44 of Ir, against 4% of all others.", "At Ni1, Ni2, Ni3 and Co, a coarser mesh of k-points may change the gradient by up to a quarter, or by 0.04 × 10²¹ V/m² where it is small.", "The remaining notes are on the crystal's structure and ground state.", "Another structure of this formula, one built by analogy with a form of Ni₂MnGa, in space group I4/mmm, lies 17 meV per atom below the crystal."]}, "run_times": {"this_property": ["Our DFT code, r²SCAN single point with electric field gradients, 2 runs (8 atoms, spin-polarised): 2.4 min (2,304 k-points) and 4.1 min (4,800 k-points) on 16 vCPUs (AMD EPYC).", "Our DFT code, r²SCAN single point (8 atoms, 1,080 k-points, spin-polarised): 75 s on 16 vCPUs (AMD EPYC).", "Together these used 2.1 vCPU-hours."]}}